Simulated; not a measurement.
{"series": "The ions of NiCl₂₋ₙ(NH2)ₙ, in the gas", "what_changes": "the number of Cl ligands that NH2 replaces, n", "about": "These values are gathered from the members' own records, and the series may have further members that aren't given here. A pair of members is compared in the methods that have both. The methods disagree on it if two put it in opposite orders, each by more than any stated margin, and it's otherwise too close to tell if one is within that margin. Signs are counted likewise. A percentage is null where the mean size is within the margin. Agreement between methods doesn't show that they're right.", "quantities": [{"quantity": "the vertical ionisation energy, in eV", "methods_and_checks": ["Single points in PySCF, in a triple-zeta basis with diffuse functions (quadruple zeta for CCSD(T)), on ωB97X-D3(BJ) structures, with a shared spin–orbit shift and, unless the value is vertical, zero-point energy. A member may never have been made. The check that follows covers only the members that are marked as within it. On 24 measured vertical ionisation energies of transition metals' compounds (d⁰ and d¹⁰ halides and oxides, metallocenes and two carbonyls), ωB97M-V is off by a mean of 0.22 eV (2.3%), which passes the limit of 5% that was set beforehand, as do its trends."], "members": [{"member": "NiCl2", "ωB97M-V": 11.49, "PBE0-D3(BJ)": 11.06, "r²SCAN-D4": 10.76, "B2GP-PLYP-D3(BJ)": 11.4, "CCSD(T)": 11.46}, {"member": "NiCl(NH2)", "note": "In ωB97M-V, NiCl(NH2)⁺ at the neutral's structure is a mixture of spins (⟨S²⟩ is 1.56, against 0.75 for a pure doublet), and no energy is corrected for that.", "ωB97M-V": 9.74, "PBE0-D3(BJ)": 9.62, "r²SCAN-D4": 9.5, "B2GP-PLYP-D3(BJ)": 9.75, "CCSD(T)": 9.77}, {"member": "Ni(NH2)2", "note": "In ωB97M-V, Ni(NH2)2⁺ at the neutral's structure is a mixture of spins (⟨S²⟩ is 1.53, against 0.75 for a pure doublet), and no energy is corrected for that.", "ωB97M-V": 8.38, "PBE0-D3(BJ)": 8.22, "r²SCAN-D4": 8.05, "B2GP-PLYP-D3(BJ)": 8.63, "CCSD(T)": 8.37}], "agreement": {"margin": 0.05, "all methods": {"on_each_member's_sign": {"agree": 3, "disagree": 0}, "on_each_pair's_order": {"agree": 3, "disagree": 0}}, "PBE0-D3(BJ) against ωB97M-V": {"on_each_member's_sign": {"agree": 3, "disagree": 0}, "on_each_pair's_order": {"agree": 3, "disagree": 0}, "mean_difference": -0.237, "mean_absolute_difference_as_percent_of_the_mean_size": 2.4, "mean_absolute_difference_in_changes_between_members_as_percent_of_their_mean_size": 10.0}, "r²SCAN-D4 against ωB97M-V": {"on_each_member's_sign": {"agree": 3, "disagree": 0}, "on_each_pair's_order": {"agree": 3, "disagree": 0}, "mean_difference": -0.433, "mean_absolute_difference_as_percent_of_the_mean_size": 4.4, "mean_absolute_difference_in_changes_between_members_as_percent_of_their_mean_size": 15.8}, "B2GP-PLYP-D3(BJ) against ωB97M-V": {"on_each_member's_sign": {"agree": 3, "disagree": 0}, "on_each_pair's_order": {"agree": 3, "disagree": 0}, "mean_difference": 0.0567, "mean_absolute_difference_as_percent_of_the_mean_size": 1.2, "mean_absolute_difference_in_changes_between_members_as_percent_of_their_mean_size": 10.9}, "CCSD(T) against ωB97M-V": {"on_each_member's_sign": {"agree": 3, "disagree": 0}, "on_each_pair's_order": {"agree": 3, "disagree": 0}, "mean_difference": -0.00333, "mean_absolute_difference_as_percent_of_the_mean_size": 0.2, "mean_absolute_difference_in_changes_between_members_as_percent_of_their_mean_size": 1.9}}}, {"quantity": "the adiabatic ionisation energy, in eV", "methods_and_checks": ["Single points in PySCF, in a triple-zeta basis with diffuse functions (quadruple zeta for CCSD(T)), on ωB97X-D3(BJ) structures, with a shared spin–orbit shift and, unless the value is vertical, zero-point energy. A member may never have been made. Each ion has the lowest form that any start reached. Other isomers weren't searched for, and may lie lower. The check that follows covers only the members that are marked as within it. On 23 measured adiabatic ionisation energies of transition metals' compounds (small oxides, carbonyls, Cp compounds and three monofluorides), ωB97M-V is off by a mean of 0.22 eV (2.9%), which passes the limit of 5% that was set beforehand, as do its trends."], "members": [{"member": "NiCl2", "note": "The methods disagree on the spin of NiCl2⁺: in CCSD(T) the quartet, at the neutral's structure, is 0.12 eV below the relaxed doublet that is given, in electronic energy. The methods disagree on the spin of NiCl2⁺: the quartet is lower in PBE0-D3(BJ) and r²SCAN-D4, by up to 0.57 eV. The relaxed NiCl2⁺ is taken as the doublet in every method. In PBE0-D3(BJ), r²SCAN-D4 and CCSD(T) the adiabatic ionisation energy is above the vertical one, by up to 0.59 eV in electronic energy, which a method's own lowest structures and states couldn't give. These are single points on ωB97X-D3(BJ)'s, so at least one of the two values is poor there. Its own record has more doubts.", "ωB97M-V": 11.39, "PBE0-D3(BJ)": 11.26, "r²SCAN-D4": 11.34, "B2GP-PLYP-D3(BJ)": 11.43, "CCSD(T)": 11.57}, {"member": "NiCl(NH2)", "note": "The methods disagree on the spin of NiCl(NH2)⁺: the quartet is lower in PBE0-D3(BJ), by up to 0.02 eV. The relaxed NiCl(NH2)⁺ is taken as the doublet in every method. In ωB97M-V, NiCl(NH2)⁺ is a mixture of spins (⟨S²⟩ is 1.67, against 0.75 for a pure doublet), and no energy is corrected for that.", "ωB97M-V": 9.5, "PBE0-D3(BJ)": 9.41, "r²SCAN-D4": 9.33, "B2GP-PLYP-D3(BJ)": 9.48, "CCSD(T)": 9.57}, {"member": "Ni(NH2)2", "note": "The methods disagree on the spin of Ni(NH2)2⁺: the quartet is lower in B2GP-PLYP-D3(BJ), by up to 0.61 eV. The relaxed Ni(NH2)2⁺ is taken as the doublet in every method. In ωB97M-V, Ni(NH2)2⁺ is a mixture of spins (⟨S²⟩ is 1.59, against 0.75 for a pure doublet), and no energy is corrected for that.", "ωB97M-V": 8.35, "PBE0-D3(BJ)": 8.2, "r²SCAN-D4": 8.07, "B2GP-PLYP-D3(BJ)": 8.53, "CCSD(T)": 8.37}], "agreement": {"margin": 0.05, "all methods": {"on_each_member's_sign": {"agree": 3, "disagree": 0}, "on_each_pair's_order": {"agree": 3, "disagree": 0}}, "PBE0-D3(BJ) against ωB97M-V": {"on_each_member's_sign": {"agree": 3, "disagree": 0}, "on_each_pair's_order": {"agree": 3, "disagree": 0}, "mean_difference": -0.123, "mean_absolute_difference_as_percent_of_the_mean_size": 1.3, "mean_absolute_difference_in_changes_between_members_as_percent_of_their_mean_size": 2.0}, "r²SCAN-D4 against ωB97M-V": {"on_each_member's_sign": {"agree": 3, "disagree": 0}, "on_each_pair's_order": {"agree": 3, "disagree": 0}, "mean_difference": -0.167, "mean_absolute_difference_as_percent_of_the_mean_size": 1.7, "mean_absolute_difference_in_changes_between_members_as_percent_of_their_mean_size": 7.6}, "B2GP-PLYP-D3(BJ) against ωB97M-V": {"on_each_member's_sign": {"agree": 3, "disagree": 0}, "on_each_pair's_order": {"agree": 3, "disagree": 0}, "mean_difference": 0.0667, "mean_absolute_difference_as_percent_of_the_mean_size": 0.8, "mean_absolute_difference_in_changes_between_members_as_percent_of_their_mean_size": 6.6}, "CCSD(T) against ωB97M-V": {"on_each_member's_sign": {"agree": 3, "disagree": 0}, "on_each_pair's_order": {"agree": 3, "disagree": 0}, "mean_difference": 0.09, "mean_absolute_difference_as_percent_of_the_mean_size": 0.9, "mean_absolute_difference_in_changes_between_members_as_percent_of_their_mean_size": 5.3}}}, {"quantity": "the adiabatic electron affinity, in eV", "methods_and_checks": ["Single points in PySCF, in a triple-zeta basis with diffuse functions (quadruple zeta for CCSD(T)), on ωB97X-D3(BJ) structures, with a shared spin–orbit shift and, unless the value is vertical, zero-point energy. A member may never have been made. Each ion has the lowest form that any start reached. Other isomers weren't searched for, and may lie lower. The check that follows covers only the members that are marked as within it. On 36 measured adiabatic electron affinities of transition metals' compounds (mostly oxides and carbonyls, with only two halides), ωB97M-V is off by a mean of 0.20 eV (9.8%), which passes the limit of 12% that was set beforehand, as do its trends."], "members": [{"member": "NiCl2", "ωB97M-V": 2.96, "PBE0-D3(BJ)": 2.83, "r²SCAN-D4": 2.64, "B2GP-PLYP-D3(BJ)": 3.43, "CCSD(T)": 3.05}, {"member": "NiCl(NH2)", "ωB97M-V": 2.02, "PBE0-D3(BJ)": 1.89, "r²SCAN-D4": 1.84, "B2GP-PLYP-D3(BJ)": 2.57, "CCSD(T)": 2.2}, {"member": "Ni(NH2)2", "note": "In the reference determinant of B2GP-PLYP-D3(BJ), Ni(NH2)2⁻ is a mixture of spins (⟨S²⟩ is 1.30, against 0.75 for a pure doublet), which makes B2GP-PLYP-D3(BJ) less sure. Ni(NH2)2⁻ keeps 2 imaginary modes, of up to 131i cm⁻¹, which pushing the atoms that way didn't remove.", "ωB97M-V": 1.23, "PBE0-D3(BJ)": 1.1, "r²SCAN-D4": 1.12, "B2GP-PLYP-D3(BJ)": 1.05, "CCSD(T)": 1.45}], "agreement": {"margin": 0.05, "all methods": {"on_each_member's_sign": {"agree": 3, "disagree": 0}, "on_each_pair's_order": {"agree": 3, "disagree": 0}}, "PBE0-D3(BJ) against ωB97M-V": {"on_each_member's_sign": {"agree": 3, "disagree": 0}, "on_each_pair's_order": {"agree": 3, "disagree": 0}, "mean_difference": -0.13, "mean_absolute_difference_as_percent_of_the_mean_size": 6.3, "mean_absolute_difference_in_changes_between_members_as_percent_of_their_mean_size": 0.0}, "r²SCAN-D4 against ωB97M-V": {"on_each_member's_sign": {"agree": 3, "disagree": 0}, "on_each_pair's_order": {"agree": 3, "disagree": 0}, "mean_difference": -0.203, "mean_absolute_difference_as_percent_of_the_mean_size": 9.8, "mean_absolute_difference_in_changes_between_members_as_percent_of_their_mean_size": 12.1}, "B2GP-PLYP-D3(BJ) against ωB97M-V": {"on_each_member's_sign": {"agree": 3, "disagree": 0}, "on_each_pair's_order": {"agree": 3, "disagree": 0}, "mean_difference": 0.28, "mean_absolute_difference_as_percent_of_the_mean_size": 19.3, "mean_absolute_difference_in_changes_between_members_as_percent_of_their_mean_size": 42.2}, "CCSD(T) against ωB97M-V": {"on_each_member's_sign": {"agree": 3, "disagree": 0}, "on_each_pair's_order": {"agree": 3, "disagree": 0}, "mean_difference": 0.163, "mean_absolute_difference_as_percent_of_the_mean_size": 7.9, "mean_absolute_difference_in_changes_between_members_as_percent_of_their_mean_size": 7.5}}}, {"quantity": "the peak of the total cross section for ionisation by electrons, in Å²", "methods_and_checks": ["The binary-encounter-Bethe (BEB) model, on PySCF's Hartree–Fock orbitals with its threshold moved to DFT's ionisation energy, or on G₀W₀'s levels from ωB97X-D3(BJ). Both have core potentials beyond Ne. On 1 measured peak cross section of a transition metal's compound, BEB on Hartree–Fock's levels is off by 0.30 Å² (2.0%), but that is too few to judge."], "members": [{"member": "NiCl2", "BEB on Hartree–Fock's levels": 8.8, "BEB on G₀W₀'s levels": 9.49}, {"member": "NiCl(NH2)", "BEB on Hartree–Fock's levels": 8.45, "BEB on G₀W₀'s levels": 9.41}, {"member": "Ni(NH2)2", "BEB on Hartree–Fock's levels": 8.19, "BEB on G₀W₀'s levels": 9.78}], "agreement": {"BEB on G₀W₀'s levels against BEB on Hartree–Fock's levels": {"on_each_member's_sign": {"agree": 3, "disagree": 0}, "on_each_pair's_order": {"agree": 1, "disagree": 2}, "mean_difference": 1.08, "mean_absolute_difference_as_percent_of_the_mean_size": 12.7, "mean_absolute_difference_in_changes_between_members_as_percent_of_their_mean_size": 147.5}}}, {"quantity": "the mean static electronic polarisability, in Å³", "methods_and_checks": ["ωB97M-V without its VV10 term, in PySCF, with all electrons in x2c-TZVPPall and diffuse functions. The polarisability is the electronic part alone, from the dipole in small static fields. The check that follows covers only the members that are marked as within it. On 16 measured polarisabilities (of hydrides, halides, three metallocenes and OsO4), ωB97M-V is off by a mean of 0.31 Å³ (3.6%), which passes the limit of 6% that was set beforehand, as do its trends."], "members": [{"member": "NiCl2", "ωB97M-V": 8.27}, {"member": "NiCl(NH2)", "ωB97M-V": 8.26}, {"member": "Ni(NH2)2", "ωB97M-V": 7.8}]}]}